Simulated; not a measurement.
{"formula": "Pt2As", "space_group": "C2/m", "property": "electric field gradients and quadrupole couplings", "method": {"name": "r²SCAN", "program": "dft", "known_error": "In our tests on 74 crystals, 83 quadrupole couplings of various elements lay typically 10% from the measured ones, and within 25% four times in five, though small ones can be far off."}, "notes": ["The gradients are for atoms at rest. Vzz is the tensor's principal value of largest size. A coupling is the size of eQVzz/h, for the isotope's tabulated quadrupole moment Q (Stone, IAEA, INDC(NDS)-0833, 2021). A site's number counts its element's sites in the structure's order.", "Spin–orbit coupling is left out, which can move the gradients at and beside Pt. In our tests it moved some heavy elements' by next to nothing, and Bi's in Bi₂Se₃ by over half."], "caution": "Some of these results are doubtful; see the notes after them.", "values": {"sites": {"Pt1": {"Vzz_1e21_V_per_m2": null}, "Pt2": {"Vzz_1e21_V_per_m2": null}, "As": {"Vzz_1e21_V_per_m2": 5.81, "asymmetry": 0.82, "Vzz_axis": "at 57° to its shortest bond (to Pt)", "isotope": "75As", "quadrupole_coupling_size_MHz": 43.7, "highest_NQR_line_MHz": 24.2}}}, "structure": {"cell": {"a": 9.632, "b": 3.864, "c": 6.851, "beta": 125.87}, "sites": [["Pt", "4i", 0.0926, 0, 0.2645], ["Pt", "4i", 0.2093, 0, 0.7343], ["As", "4i", 0.4122, 0, 0.1721]], "relaxed_in": "r²SCAN", "starting_structure": "a calculated one from the Alexandria database"}, "ground_state": {"method": "r²SCAN", "program": "dft", "energy_above_hull_meV_per_atom": 78, "magnetic_order": "none"}, "notes_on_the_results": {"notes": ["In 10²¹ V/m², Vzz comes out as +7.65 (asymmetry 0.48) at Pt1 and −8.67 (asymmetry 0.10) at Pt2. That isn't given as a value, since it's what is left of large parts that cancel, on which our codes have disagreed.", "By Löwdin's projections, As's p orbital along the axis of Vzz holds 1.09 electrons, and the two across it 1.14 each on average. These counts move charge from anions to cations, so they compare only between sites with like neighbours, and to about 0.03 electron. In our tests an imbalance of under 0.2 electron followed the gradient poorly.", "Where the asymmetry is near 1, Vzz's sign and axis say little.", "The remaining notes are on the crystal's structure and ground state.", "Another structure of this formula, one from Alexandria in space group P6_3/mmc, lies 49 meV per atom below the crystal."]}, "run_times": {"this_property": ["r²SCAN single point with electric field gradients, 2 runs (6 atoms): 22 s (1,920 k-points) and 51 s (4,356 k-points) on 16 vCPUs (Intel Xeon).", "r²SCAN single point (6 atoms, 864 k-points): 49 s on 4 vCPUs (Intel Xeon).", "Together these used 23 vCPU-minutes."]}}